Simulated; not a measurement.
{"formula": "Er2(CO3)3", "space_group": "I2_13", "property": "electric field gradients and quadrupole couplings", "method": {"name": "r²SCAN", "program": "our DFT code", "known_error": "In our tests on 74 crystals, 83 quadrupole couplings of various elements lay typically 10% from the measured ones, and within 25% four times in five, though small ones can be far off."}, "notes": ["The gradients are for atoms at rest. Vzz is the tensor's principal value of largest size. A coupling is the size of eQVzz/h, for the isotope's tabulated quadrupole moment Q (Stone, IAEA, INDC(NDS)-0833, 2021). A site's number counts its element's sites in the structure's order.", "Any hyperfine field from the 4f moments of Er is left out.", "The remaining notes are on the crystal's structure and ground state.", "Er is calculated as trivalent, with its 4f electrons held in the core, so their moment and levels are left out. Its PAW file is pslibrary's, regenerated with an added f projector that was set by agreement with VASP.", "The gap in r²SCAN is usually too narrow, but the 4f levels that are left out, above all Pr's and Tb's, can really lie inside a wide gap, and make the real one narrower still."], "structure": {"cell": {"a": 9.032}, "sites": [["Er", "8a", 0.0292, 0.0292, 0.0292], ["C", "12b", 0.339, 0, 0.25], ["O", "12b", 0.4808, 0, 0.25], ["O", "24c", -0.0011, 0.1267, 0.2704]], "relaxed_in": "r²SCAN", "starting_structure": "a guess, made by putting other elements into another crystal's structure, and relaxing or resizing it with learned potentials"}, "values": {"sites": {"Er": {"Vzz_1e21_V_per_m2": null}, "C": {"Vzz_1e21_V_per_m2": 2.95, "asymmetry": 0.17}, "O1": {"Vzz_1e21_V_per_m2": 10.3, "asymmetry": 0.59, "Vzz_axis": "along ⟨100⟩ (towards a neighbouring C)", "isotope": "17O", "quadrupole_coupling_size_MHz": 6.37, "highest_NQR_line_MHz": 1.8}, "O2": {"Vzz_1e21_V_per_m2": 10.9, "asymmetry": 0.6, "Vzz_axis": "towards a neighbouring C", "isotope": "17O", "quadrupole_coupling_size_MHz": 6.77, "highest_NQR_line_MHz": 1.92}}}, "ground_state": {"method": "r²SCAN", "program": "our DFT code", "energy_above_hull_meV_per_atom": 0, "magnetic_order_without_4f_moments": "none"}, "notes_on_the_results": {"notes": ["In 10²¹ V/m², Vzz comes out as +10.6 (asymmetry 0.00) at Er. That isn't given as a value, since the 4f electrons are frozen as a round shell, which leaves out their own gradient.", "By Löwdin's projections, O1's p orbital along the axis of Vzz holds 1.45 electrons, and the two across it 1.70 each on average; O2's p orbital along the axis of Vzz holds 1.43 electrons, and the two across it 1.71 each on average. These counts move charge from anions to cations, so they compare only between sites with like neighbours, and to about 0.03 electron. In our tests such counts followed large changes of a gradient, but not always those of about 10%."]}, "run_times": {"this_property": ["Our DFT code, r²SCAN single point with electric field gradients (28 atoms, 5×5×5 k-mesh): 18 s on 4 vCPUs (Intel Xeon).", "Our DFT code, r²SCAN single point (28 atoms, 5×5×5 k-mesh): 23 s on 4 vCPUs (Intel Xeon).", "Together these used 2.7 vCPU-minutes."]}}